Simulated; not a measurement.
{"formula": "CdGaCl3", "space_group": "Pnma", "property": "electric field gradients and quadrupole couplings", "method": {"name": "r²SCAN+rVV10", "program": "dft", "known_error": "In our tests on 74 crystals, 83 quadrupole couplings of various elements lay typically 10% from the measured ones, and within 25% four times in five, though small ones can be far off."}, "notes": ["The gradients are for atoms at rest. Vzz is the tensor's principal value of largest size. A coupling is the size of eQVzz/h, for the isotope's tabulated quadrupole moment Q (Stone, IAEA, INDC(NDS)-0833, 2021). A site's number counts its element's sites in the structure's order.", "The remaining notes are on the crystal's structure and ground state.", "The gap of a halide in r²SCAN+rVV10 is typically 25 to 35% too narrow, by our tests."], "caution": "Some of these results are doubtful; see the notes after them.", "structure": {"cell": {"a": 9.016, "b": 3.874, "c": 14.244}, "sites": [["Cd", "4c", 0.1719, 0.25, 0.0512], ["Ga", "4c", -0.0142, 0.25, 0.6769], ["Cl", "4c", 0.0144, 0.25, 0.8935], ["Cl", "4c", 0.1612, 0.25, 0.4913], ["Cl", "4c", 0.3007, 0.25, 0.2125]], "relaxed_in": "r²SCAN+rVV10", "starting_structure": "a calculated one from the Alexandria database"}, "values": {"sites": {"Cd": {"Vzz_1e21_V_per_m2": 2.1, "asymmetry": 0.12}, "Ga": {"Vzz_1e21_V_per_m2": 2.38, "asymmetry": 0.87, "isotope": "69Ga", "quadrupole_coupling_size_MHz": 9.85, "highest_NQR_line_MHz": 5.51}, "Cl1": {"Vzz_1e21_V_per_m2": -2.24, "asymmetry": 0.58, "Vzz_axis": "at 84° to its shortest bond (to Cd)", "isotope": "35Cl", "quadrupole_coupling_size_MHz": 4.42, "highest_NQR_line_MHz": 2.33}, "Cl2": {"Vzz_1e21_V_per_m2": -5.83, "asymmetry": 0.58, "Vzz_axis": "at 86° to its shortest bond (to Cd)", "isotope": "35Cl", "quadrupole_coupling_size_MHz": 11.5, "highest_NQR_line_MHz": 6.07}, "Cl3": {"Vzz_1e21_V_per_m2": 3.43, "asymmetry": 0.06, "Vzz_axis": "at 22° to its shortest bond (to Cd)", "isotope": "35Cl", "quadrupole_coupling_size_MHz": 6.78, "highest_NQR_line_MHz": 3.39}}}, "ground_state": {"method": "r²SCAN+rVV10", "program": "dft", "energy_above_hull_meV_per_atom": 66, "magnetic_order": "none"}, "notes_on_the_results": {"notes": ["By Löwdin's projections, Cl1's p orbital along the axis of Vzz holds 1.89 electrons, and the two across it 1.87 each on average; Cl2's p orbital along the axis of Vzz holds 1.89 electrons, and the two across it 1.84 each on average; Cl3's p orbital along the axis of Vzz holds 1.82 electrons, and the two across it 1.82 each on average. These counts move charge from anions to cations, so they compare only between sites with like neighbours, and to about 0.03 electron. In our tests an imbalance of under 0.2 electron followed the gradient poorly.", "Where the asymmetry is near 1, Vzz's sign and axis say little."]}, "run_times": {"this_property": ["r²SCAN+rVV10 single point with electric field gradients (20 atoms, 84 k-points): 11 s on 16 vCPUs (AMD EPYC).", "r²SCAN+rVV10 single point (20 atoms, 84 k-points): 13 s on 16 vCPUs (AMD EPYC).", "Together these used 6.4 vCPU-minutes."]}}